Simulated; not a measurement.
{"formula": "YPtSn2", "space_group": "Cmcm", "property": "plasma frequency and Fermi velocity", "method": {"name": "r²SCAN", "program": "The DFT code and BoltzTraP2 26.3.1", "known_error": "In our tests on 28 metals, its plasma frequencies missed the measured ones by 13% in the median and were mostly too high, most of all in the magnets Fe and FeSn, at 1.7 and 2.6 times the measured."}, "notes": ["BoltzTraP2 interpolated the bands from 1368 irreducible k-points. The sums over the Fermi surface are at 300 K, without spin–orbit coupling. The plasma frequency is Drude's, unscreened. All electrons are taken to have one mean free path λ, which isn't calculated. Correlations that make electrons heavier are left out.", "The remaining notes are on the crystal's structure and ground state.", "r²SCAN puts grey tin, the reference for Sn, about 0.1 eV per atom too far below white tin, the metal (against the real difference in Mehl et al., arXiv:2010.07168). So a metal's formation energy can be about 0.1 eV too high for each Sn atom, as our fit to measured intermetallics also finds, with a wide scatter. That changes its energy above the hull only where elemental Sn is a competing phase."], "caution": "The crystal's structure or ground state is in some doubt; see the notes after the results.", "structure": {"cell": {"a": 4.246, "b": 19.618, "c": 4.546}, "sites": [["Y", "4c", 0, 0.1054, 0.25], ["Pt", "4c", 0, 0.3299, 0.25], ["Sn", "4c", 0, 0.4605, 0.25], ["Sn", "4c", 0, 0.7458, 0.25]], "relaxed_in": "r²SCAN", "starting_structure": "a guess, made by putting other elements into a structure that a learned potential had relaxed, and scaling its cell"}, "values": {"plasma_frequency_eV": 4.18, "rms_fermi_velocity_1e5_m_per_s": 7.26, "resistivity_times_mean_free_path_1e-16_ohm_m2": 21.5, "lowest_plasma_frequency_eV": 2.68, "highest_plasma_frequency_eV": 4.78, "resistivity_times_mean_free_path_along_best_axis_1e-16_ohm_m2": 16.6, "resistivity_times_mean_free_path_along_worst_axis_1e-16_ohm_m2": 50.6}, "ground_state": {"method": "r²SCAN", "program": "dft", "energy_above_hull_meV_per_atom": 148, "magnetic_order": "none"}, "notes_on_the_results": {"notes": ["The plasma frequency is 4.78 eV along a, 4.72 along c and 2.68 along b, with a root mean square of 4.18. On their own k-mesh, these sums have 0.30 states per eV and atom at the Fermi level.", "The resistivity times λ is 16.6 × 10⁻¹⁶ Ω m² along c, 16.8 along a and 50.6 along b, with a harmonic mean of 21.5.", "The remaining notes are on the crystal's structure and ground state.", "Another structure of this formula, one built by analogy with a form of YPtGe₂, in space group Immm, lies 70 meV per atom below the crystal."]}, "run_times": {"this_property": ["r²SCAN single point with band energies (8 atoms, 280 k-points, bands at 85 k-points): 22 s on 4 vCPUs (Intel Xeon).", "r²SCAN single point with band energies, 6 runs (8 atoms, 280 k-points): from 9 s (bands at 224 k-points) to 29 s (bands at 1,368 k-points) on 16 vCPUs (AMD EPYC), summing to 1.8 min.", "BoltzTraP2, band interpolation and Boltzmann transport, 4 runs (8 atoms, 5 bands): from 5 s (85 irreducible k-points) to 12 s (1,368 irreducible k-points) on 4 vCPUs (Intel Xeon), summing to 27 s.", "Together these used 32 vCPU-minutes."]}}